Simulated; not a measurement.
{"formula": "Hf3NiP2", "space_group": "Pnma", "property": "Bader charges", "method": {"name": "r²SCAN, with Bader's analysis of the density", "program": "our DFT code", "known_error": "In our tests on over 100 crystals, our DFT code's and VASP's mean charges of an element differed by 0.01 e in the median, and by about 0.3 e at most, in perchlorates, where our DFT code's match a calculation with all the electrons."}, "notes": ["Sites are numbered by element in the order of the structure's list, and are given only where an element's atoms differ by 0.05 e or more.", "A Bader charge is not an oxidation state: in a salt it's usually smaller, and in an alloy it also counts how the atoms share the space.", "Our own script averages the atoms' charges, and gives any maximum of the density on a bond between two like atoms of a non-metal or metalloid to those atoms.", "Electrons between the atoms, as in an electride, count as an atom's unless the density has a maximum there.", "The values leave out spin–orbit coupling."], "values": {"mean_charges_e": {"Hf": 1.38, "Ni": -0.76, "P": -1.68}, "charges_of_unlike_sites_e": {"Hf1": 1.46, "Hf2": 1.33, "Hf3": 1.34, "P1": -1.79, "P2": -1.57}, "mean_basin_volumes_Å3": {"Hf": 14.9, "Ni": 12.8, "P": 19.7}}, "structure": {"cell": {"a": 10.374, "b": 3.612, "c": 10.35}, "sites": [["Hf", "4c", 0.0528, 0.25, 0.1212], ["Hf", "4c", 0.2037, 0.25, 0.7953], ["Hf", "4c", 0.3784, 0.25, 0.066], ["Ni", "4c", 0.129, 0.25, 0.3783], ["P", "4c", 0.3104, 0.25, 0.4954], ["P", "4c", 0.4712, 0.25, 0.812]], "relaxed_in": "r²SCAN", "starting_structure": "a calculated one from the Alexandria database"}, "ground_state": {"method": "r²SCAN", "program": "our DFT code", "energy_above_hull_meV_per_atom": 43, "magnetic_order": "none"}, "run_times": {"this_property": ["Our DFT code, r²SCAN single point with Bader charges (24 atoms, 224 k-points): 71 s on 16 vCPUs (Intel Xeon)."]}}